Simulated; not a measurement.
{"formula": "KTaI3Cl3", "space_group": "R3m", "property": "spin–orbit splittings at the band edges", "method": {"name": "r²SCAN with spin–orbit coupling", "program": "dft", "known_error": "In our tests on 11 semiconductors with no atom heavier than tellurium, r²SCAN's split-off energies were typically 5% under the measured ones (in Carrier and Wei, arXiv:cond-mat/0403409), while its gaps are usually too narrow, and its spin splittings have had only one test against measurement (Sakano et al., arXiv:1205.3005)."}, "notes": ["The bands, and so the gap, were made self-consistent with spin–orbit coupling, with no atom moved.", "The remaining notes are on the crystal's structure and ground state.", "The gap of a halide in r²SCAN+rVV10 is typically 25 to 35% too narrow, by our tests.", "With spin–orbit coupling a gap in r²SCAN+rVV10 is usually too narrow, so it needn't be nearer the real one than the gap without."], "caution": "The crystal's structure or ground state is in some doubt; see the notes after the results.", "values": {"r²SCAN_gap_without_the_coupling_eV": 1.38, "r²SCAN_gap_with_the_coupling_eV": 1.06, "valence_top_at": "Γ", "conduction_bottom_at": "Γ", "valence_spin_splitting_meV": 0, "valence_spin_splitting_coefficient_α_eV_Å": 0.07, "conduction_spin_splitting_meV": 0, "conduction_spin_splitting_coefficient_α_eV_Å": 0.07}, "structure": {"cell": {"a": 7.801, "c": 17.716}, "sites": [["K", "3a", 0, 0, 0], ["Ta", "3a", 0, 0, 0.2357], ["I", "9b", 0.1652, 0.8348, 0.3261], ["Cl", "9b", 0.1902, 0.8098, 0.8264]], "relaxed_in": "r²SCAN+rVV10", "starting_structure": "a calculated one, made by putting other elements into a structure from the Materials Project or the Crystallography Open Database and relaxing it with the learned potential PET-OMat"}, "ground_state": {"method": "r²SCAN+rVV10", "program": "dft", "energy_above_hull_meV_per_atom": 68, "magnetic_order": "none"}, "notes_on_the_results": {"notes": ["Without the coupling, the valence edge at Γ has three levels within 170 meV. With it, the second pair of levels there lies 172 meV lower than the first, and the third 512 meV lower. The closest fit to one threefold level has a split-off energy of 402 meV. That doesn't count as a value, since the fit misses one of the levels by 39 meV.", "Without the coupling, the conduction edge isn't a threefold level that lies clear of the other bands, so it gets no split-off energy.", "Spins at the valence edge: the band's two branches lie within 1 meV of each other. Near Γ they part by 2αk, with a linear coefficient α of 0.07 eV Å along [0 0 1] and next to nothing across it. The two branches carry next to no spin.", "Spins at the conduction edge: the band's two branches lie within 1 meV of each other. Near Γ they part by 2αk, with a linear coefficient α of 0.07 eV Å along [0 0 1] and next to nothing across it. The two branches carry next to no spin.", "The remaining notes are on the crystal's structure and ground state.", "The crystal's relaxation moved far from the starting structure."]}, "run_times": {"this_property": ["r²SCAN single point, 2 runs (8 atoms): 11 s (3×3×3 k-mesh) and 28 s (5×5×5 k-mesh) on 4 vCPUs (Intel Xeon).", "r²SCAN single point with band energies, 2 runs (8 atoms, 3×3×3 k-mesh): 17 s (bands at 23 k-points) and 30 s (bands at 50 k-points) on 4 vCPUs (Intel Xeon).", "r²SCAN+SOC single point with band energies (8 atoms, 3×3×3 k-mesh, with a search for the band edges over many further k-points): 50 s on 16 vCPUs (Intel Xeon).", "Together these used 19 vCPU-minutes."]}}